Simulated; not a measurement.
{"formula": "Mn2P2O7", "space_group": "C2/m", "property": "formation and cohesive energy", "units": {"formation energy": "eV per atom", "cohesive energy": "eV per atom"}, "notes": ["These energies are for 0 K, without zero-point motion, and without spin–orbit coupling unless their method names it.", "The starting structure is a calculated one from the Materials Project, with 11 atoms in the primitive cell.", "The ground states with a U are in r²SCAN+U (U = 1.7 eV on Mn) and PBE+U (U = 3.9 eV on Mn).", "Each ground state has the lowest of a few collinear magnetic orders, which needn't be the real crystal's.", "A method without structure_from relaxed the crystal itself. Its time sums all of its runs on this crystal, with any search of magnetic orders. A method with structure_from starts from that ground state, whose runs its time leaves out, and so does one with relaxed_again_from, which then relaxes the crystal by its own method. Runs on elements and free atoms, which many crystals share, are mostly left out too. Machines differ, so like runs' times can differ severalfold. K-points are counted before symmetry."], "caution": "Some of these results are doubtful; see the notes after them.", "calculated": {"the local density approximation": [{"method": "LDA", "program": "dft", "notes": ["Its PAW files were made for PBE, and in tests two programs' LDA formation energies typically differed by 0.01 eV per atom, and by 0.02 in oxides."], "values": {"formation energy": -2.15}, "magnetic_order": "antiferromagnetic", "vCPU_hours": 0.37, "longest_run": "LDA single point with band energies (22 atoms, 180 k-points, bands at 89 k-points, spin-polarised): 24 s on 16 vCPUs (Intel Xeon)"}], "GGAs": [{"method": "BLYP", "program": "dft", "values": {"formation energy": -2.004}, "magnetic_order": "antiferromagnetic", "vCPU_hours": 0.47, "longest_run": "BLYP single point with band energies (22 atoms, 144 k-points, bands at 5 k-points, spin-polarised): 24 s on 16 vCPUs (Intel Xeon)"}, {"method": "PBE", "program": "dft", "values": {"formation energy": -1.951}, "magnetic_order": "antiferromagnetic", "vCPU_hours": 0.56, "longest_run": "PBE single point with band energies (22 atoms, 144 k-points, bands at 75 k-points, spin-polarised): 49 s on 16 vCPUs (Intel Xeon)"}, {"method": "PBEsol", "program": "dft", "values": {"formation energy": -1.982}, "magnetic_order": "antiferromagnetic", "vCPU_hours": 0.54, "longest_run": "PBEsol relaxation (22 atoms, 180 k-points, spin-polarised, 5 steps): 30 s on 16 vCPUs (Intel Xeon)"}, {"method": "revPBE", "program": "dft", "values": {"formation energy": -1.847}, "magnetic_order": "antiferromagnetic", "vCPU_hours": 0.37, "longest_run": "revPBE single point (11 atoms, 288 k-points, spin-polarised): 19 s on 4 vCPUs (Intel Xeon)"}, {"method": "RPBE", "program": "dft", "values": {"formation energy": -1.851}, "magnetic_order": "antiferromagnetic", "vCPU_hours": 0.37, "longest_run": "RPBE single point with band energies (22 atoms, 144 k-points, bands at 74 k-points, spin-polarised): 22 s on 16 vCPUs (Intel Xeon)"}], "GGAs with dispersion forces": [{"method": "PBE+D3", "program": "dft", "caution": "Some of these results are doubtful; see the notes after them.", "values": {"formation energy": -2.022}, "magnetic_order": "antiferromagnetic", "vCPU_hours": 0.47, "longest_run": "PBE+D3 single point with band energies (22 atoms, 180 k-points, bands at 75 k-points, spin-polarised): 27 s on 16 vCPUs (Intel Xeon)", "notes_on_the_results": {"notes": ["Its formation energy is from antiferromagnetic γ-Mn (space group I4/mmm, not its usual form), black P (space group Cmce; measured enthalpies start from red P or else from white P, which lies higher) and O₂ molecules."]}}, {"method": "revPBE+D3", "program": "dft", "caution": "Some of these results are doubtful; see the notes after them.", "values": {"formation energy": -1.971}, "magnetic_order": "antiferromagnetic", "vCPU_hours": 0.43, "longest_run": "revPBE+D3 relaxation (22 atoms, 180 k-points, spin-polarised, 5 steps): 21 s on 16 vCPUs (Intel Xeon)", "notes_on_the_results": {"notes": ["Its formation energy is from antiferromagnetic γ-Mn (space group I4/mmm, not its usual form), black P (space group Cmce; measured enthalpies start from red P or else from white P, which lies higher) and O₂ molecules."]}}], "meta-GGAs": [{"method": "r²SCAN", "program": "dft", "values": {"formation energy": -2.342, "cohesive energy": 5.35}, "magnetic_order": "antiferromagnetic", "vCPU_hours": 0.5, "longest_run": "r²SCAN single point with band energies (22 atoms, 162 k-points, bands at 101 k-points, spin-polarised): 21 s on 16 vCPUs (AMD EPYC)", "notes_on_the_results": {"notes": ["Its formation energy is from antiferromagnetic δ-Mn (space group Im-3m, lower in r²SCAN than its usual form), black P (space group Cmce; measured enthalpies start from red P or else from white P, which lies higher) and O₂ molecules."]}}, {"method": "r²SCAN+D3", "program": "dft", "caution": "Some of these results are doubtful; see the notes after them.", "values": {"formation energy": -2.383}, "magnetic_order": "antiferromagnetic", "vCPU_hours": 0.51, "longest_run": "r²SCAN+D3 single point with band energies (22 atoms, 162 k-points, bands at 38 k-points, spin-polarised): 23 s on 16 vCPUs (Intel Xeon)"}, {"method": "r²SCAN+D4", "program": "dft", "values": {"formation energy": -2.389}, "magnetic_order": "antiferromagnetic", "vCPU_hours": 0.5, "longest_run": "r²SCAN+D4 single point with band energies (22 atoms, 162 k-points, bands at 101 k-points, spin-polarised): 20 s on 16 vCPUs (AMD EPYC)"}, {"method": "r²SCAN+rVV10", "program": "dft", "values": {"formation energy": -2.381, "cohesive energy": 5.47}, "magnetic_order": "antiferromagnetic", "vCPU_hours": 0.66, "longest_run": "r²SCAN+rVV10 single point with band energies (22 atoms, 162 k-points, bands at 38 k-points, spin-polarised): 34 s on 16 vCPUs (Intel Xeon)", "notes_on_the_results": {"notes": ["Its formation energy is from antiferromagnetic δ-Mn (space group Im-3m, lower in r²SCAN+rVV10 than its usual form), black P (space group Cmce; measured enthalpies start from red P or else from white P, which lies higher) and O₂ molecules."]}}], "functionals with a Hubbard U": [{"method": "PBE+U", "program": "dft", "is_fitted_to_such_measurements": true, "notes": ["The reference energies of O₂, F₂, Cl₂ and each metal with a U, and most values of U, were fitted to measured formation enthalpies, which may have included this crystal's."], "values": {"formation energy": -2.493}, "magnetic_order": "antiferromagnetic", "vCPU_hours": 0.41, "longest_run": "PBE+U single point (22 atoms, 144 k-points, spin-polarised): 24 s on 16 vCPUs (Intel Xeon)"}, {"method": "r²SCAN+U", "program": "dft", "is_fitted_to_such_measurements": true, "notes": ["The reference energies of O₂, F₂, Cl₂ and each metal with a U, and most values of U, were fitted to measured formation enthalpies, which may have included this crystal's."], "values": {"formation energy": -2.459}, "magnetic_order": "antiferromagnetic", "vCPU_hours": 0.5, "longest_run": "r²SCAN+U single point with band energies (22 atoms, 162 k-points, bands at 101 k-points, spin-polarised): 28 s on 16 vCPUs (Intel Xeon)"}], "hybrid functionals": [{"method": "B3LYP", "program": "dft", "values": {"formation energy": -2.375}, "magnetic_order": "antiferromagnetic", "vCPU_hours": 2.1, "longest_run": "B3LYP relaxation (22 atoms, 12 k-points, spin-polarised, 7 steps): 87 s on 16 vCPUs (Intel Xeon)"}, {"method": "HSE06", "program": "dft", "values": {"formation energy": -2.322}, "magnetic_order": "antiferromagnetic", "vCPU_hours": 1.9, "longest_run": "HSE06 single point (22 atoms, 12 k-points, spin-polarised): 76 s on 16 vCPUs (AMD EPYC)"}, {"method": "HSEsol", "program": "dft", "values": {"formation energy": -2.398}, "magnetic_order": "antiferromagnetic", "vCPU_hours": 4.8, "longest_run": "HSEsol relaxation (22 atoms, 12 k-points, spin-polarised, 5 steps): 5.7 min on 16 vCPUs (Intel Xeon)"}, {"method": "PBE0", "program": "dft", "values": {"formation energy": -2.332}, "magnetic_order": "antiferromagnetic", "vCPU_hours": 2.3, "longest_run": "PBE0 single point (22 atoms, 12 k-points, spin-polarised): 1.9 min on 16 vCPUs (Intel Xeon)"}, {"method": "r²SCAN0", "program": "dft", "values": {"formation energy": -2.517}, "magnetic_order": "antiferromagnetic", "vCPU_hours": 2.9, "longest_run": "r²SCAN0 relaxation (22 atoms, 12 k-points, spin-polarised, 6 steps): 2.8 min on 16 vCPUs (Intel Xeon)"}, {"method": "r²SCANh", "program": "dft", "values": {"formation energy": -2.426}, "magnetic_order": "antiferromagnetic", "vCPU_hours": 2.2, "longest_run": "r²SCANh single point (22 atoms, 12 k-points, spin-polarised): 2.5 min on 16 vCPUs (Intel Xeon)"}]}, "notes_on_the_results": {"notes_on_several_methods": [{"methods": ["BLYP", "PBE", "PBEsol", "revPBE", "RPBE"], "note": "Its formation energy is from α-Mn (space group I-43m, taken as ferrimagnetic, unlike the real metal), black P (space group Cmce; measured enthalpies start from red P or else from white P, which lies higher) and O₂ molecules."}, {"methods": ["PBE+D3", "revPBE+D3", "r²SCAN+D3", "HSE06+D3"], "note": "D3's coefficients change steeply with this crystal's size, which may have given it a false cell, energy, modulus or magnetic order."}, {"methods": ["r²SCAN+D3", "r²SCAN+D4", "B3LYP", "HSE06", "HSEsol", "PBE0", "r²SCAN0", "r²SCANh"], "note": "Its formation energy is from antiferromagnetic δ-Mn (space group Im-3m, not its usual form), black P (space group Cmce; measured enthalpies start from red P or else from white P, which lies higher) and O₂ molecules."}]}}